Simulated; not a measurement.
{"formula": "Sc6AsP5", "space_group": "C2/m", "property": "optical response and colour of a metal", "method": {"name": "r²SCAN", "program": "dft", "known_error": "In our tests on 21 metals, its reflectance near 633 nm missed the measured one by 4 percentage points in the median, but by 19 to 28 in copper, TiN and AuAl₂, and in an earlier test by 38 in VN."}, "notes": ["The spectrum is that of independent particles, without local fields or spin–orbit coupling. The free electrons' damping isn't calculated, but taken as 0.1 eV. The transitions between bands are smeared by 0.1 eV, and their lifetimes, which would smooth peaks and dips, are left out.", "A reflectance is a flat surface's at normal incidence, and the colour is that of its mirror reflection in daylight. They and ε are means over polarisations. The film is free-standing and has that mean ε, and the sunlight is AM1.5G. The sphere is far smaller than the wavelength, and a value for a range is a mean over photon energy.", "The lowest plasmon is taken as the first energy at which ε₁ rises through zero with an ε₂ under 2, or under 5 if that zero is sharp. The strongest peak of energy loss can lie far higher."], "structure": {"cell": {"a": 6.545, "b": 11.336, "c": 6.545, "beta": 109.49}, "sites": [["Sc", "4i", 0.254, 0, 0.7479], ["Sc", "8j", 0.2468, 0.331, 0.7474], ["As", "2a", 0, 0, 0], ["P", "2d", 0, 0.5, 0.5], ["P", "4g", 0, 0.3332, 0], ["P", "4h", 0, 0.1656, 0.5]], "relaxed_in": "r²SCAN", "starting_structure": "a calculated one from the Alexandria database"}, "values": {"unscreened_plasma_energy_of_free_electrons_eV": 2.69, "polarisation_of_plasmon_and_onset": "none, as they are those of the mean ε", "lowest_plasmon_eV": 0.64, "interband_onset_eV": null, "width_of_clear_window_above_plasmon_eV": 0.25, "reflectance_percent": {"450 nm": 40, "550 nm": 41, "633 nm": 42, "650 nm": 42}, "permittivity_at_633_nm": {"ε1": 8.1, "ε2": 14}, "interband_ε2": {"0.5 eV": 2.6, "0.75 eV": 0.49, "1 eV": 4.4, "1.25 eV": 16, "1.5 eV": 16, "2 eV": 14, "3 eV": 12, "5 eV": 11}, "colour_CIELAB": {"L*": 70, "a*": 0, "b*": 2, "C*": 2}, "sunlight_absorbed_by_an_opaque_piece_percent": 58, "daylight_through_a_10_nm_film_percent": 32, "width_of_hyperbolic_range_eV": 0.0, "absorption_of_a_small_sphere_in_water_um2_per_um3": {"400 to 700 nm": 13, "700 to 1350 nm": 3.9}, "mean_interband_ε2_from_800_to_2500_nm": 7.8}, "ground_state": {"method": "r²SCAN", "program": "dft", "energy_above_hull_meV_per_atom": 3, "magnetic_order": "none"}, "notes_on_the_results": {"notes": ["With the transitions between bands, the lowest plasmon lies at 0.64 eV, where the mean ε₁ rises through zero and ε₂, with the free electrons' part, is 3.6. With such a loss a zero counts only if its width is under a fifth of its energy, and this one's width is 0.11 eV, which depends on the assumed damping.", "Up to 8 eV, the mean ε₂ of the transitions between bands has local peaks of 16 at 1.4 eV and 7.7 at 7.3 eV. It is already over 1 at 0.3 eV, the lowest energy that is looked at, so no onset is given. But it falls under 1 higher up. Counting only energies below 5 eV, it stays there longest from 0.64 eV, and that stretch ends at 0.89 eV. It stays under 1 from the plasmon up to 0.89 eV, which is a clear window of 0.25 eV.", "Between 0.5 and 5 eV, a small sphere of it in water absorbs with its most prominent peak at 0.61 eV, where its cross-section for each volume is 14 μm² per μm³ and ε is −2.3 + 4.3i. By 5 eV that cross-section has risen further, to 47. The sphere's plasmon needs ε₁ near −3.5 and a small ε₂."]}, "run_times": {"this_property": ["r²SCAN single point with independent-particle optics (12 atoms, 288 k-points, 152 bands, k·p interpolation between the k-points): 40 s on 16 vCPUs (AMD EPYC)."]}}